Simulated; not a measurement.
{"formula": "MnPt", "space_group": "P4/mmm", "property": "relaxed structure and ground state", "method": {"name": "PBE", "program": "dft", "in_general": "The crystal is relaxed with density functional theory in a plane-wave PAW code, using PBE, a GGA functional, with spin. DFT starts from a learned potential's guess (PET-MAD or PET-OMat) where that lies near the starting structure, and from the starting structure too where the guess goes far. A few collinear magnetic orders are tried wherever a moment survives, and the relaxation keeps the starting symmetry unless such an order lowers it. All this is at 0 K, for perfectly ordered crystals, without zero-point energy, spin–orbit coupling, a Hubbard U or long-range dispersion forces."}, "structure": {"cell": {"a": 2.806, "c": 3.715}, "sites": [["Mn", "1a", 0, 0, 0], ["Pt", "1d", 0.5, 0.5, 0.5]], "relaxed_in": "PBE", "starting_structure": "a measured one from the Crystallography Open Database", "before_relaxation": {"space_group": "P4/mmm", "cell": {"a": 2.83, "c": 3.66}, "sites": [["Mn", "1a", 0, 0, 0], ["Pt", "1d", 0.5, 0.5, 0.5]]}}, "values": {"volume_Å3_per_atom": 14.63, "density_g_per_cm3": 14.19, "formation_energy_eV_per_atom": -0.471, "band_gap_eV": 0.0, "magnetic_order": "antiferromagnetic", "net_spin_moment_μB_per_formula_unit": 0.0, "largest_atomic_spin_moment_μB": 3.68}, "measured": ["Measured at an unlisted temperature: a = 2.830 Å and c = 3.660 Å (Philosophical Magazine, Serie 8 10, 291, 1964; COD 1523307). The relaxed volume is 0.2% smaller."], "notes_on_the_results": {"notes": ["Relaxed MnPt: space group P4/mmm, 2 atoms in the primitive cell, 14.63 Å³ per atom, 14.19 g/cm³", "Neighbours: Mn has 8 Pt at 2.72 Å and 4 Mn at 2.81 Å [cuboctahedron]. Pt has 8 Mn at 2.72 Å and 4 Pt at 2.81 Å [cuboctahedron].", "Formation energy: −0.471 eV per atom, from α-Mn (space group I-43m, taken as ferrimagnetic, unlike the real metal) and fcc Pt (space group Fm-3m).", "Magnetism: antiferromagnetic, with no net moment. Spins are opposed in all of the Mn–Mn pairs at 2.81 Å and in none at 3.71 Å. The spins form alternating (110) layers, 2.0 Å apart. The moments within atomic spheres, whose radii are about 0.4 of each atom's shortest bond and so grow with it, are Mn ±3.68 μB.", "This is the lowest state found from 14 collinear starts. On one structure close to the final one, rougher runs with fewer k-points give the states these energies in meV per Mn, by the share of Mn–Mn pairs that are opposed: this order (all at 2.81 Å and none at 3.71 Å), −369; all at 2.81 Å and all at 3.71 Å, −289; none at 2.81 Å and all at 3.71 Å, −72; half at 2.81 Å and all at 3.71 Å, −58; parallel, 0. With each relaxed and with the full k-points, this state lies 312 meV per Mn below parallel spins.", "Band gap (PBE): none, so it is a metal. Its electrons could fill whole bands, but these overlap the next by at least 1.70 eV. The density of states at the Fermi level, averaged over about 0.1 eV, is 0.13 per eV per atom."]}, "run_times": {"this_calculation": ["PBE single point, 18 runs (spin-polarised): from 4 s (2 atoms, 288 k-points) to 12 s (8 atoms, 432 k-points, light settings) on 4 vCPUs (AMD EPYC), summing to 2.0 min.", "PBE relaxation, 5 runs (spin-polarised): from 6 s (4 atoms, 640 k-points, 4 steps) to 26 s (2 atoms, 6,656 k-points, 6 steps) on 4 vCPUs (AMD EPYC), summing to 70 s.", "PBE relaxation (4 atoms, 3,528 k-points, spin-polarised, 5 steps): 7 s on 16 vCPUs (AMD EPYC).", "PBE single point (2 atoms, 1,728 k-points, spin-polarised, light settings): 4 s on 4 vCPUs (AMD EPYC).", "PBE single point with band energies (4 atoms, 3,528 k-points, bands at 333 k-points, spin-polarised): 23 s on 4 vCPUs (AMD EPYC).", "Together these used 16 vCPU-minutes."]}}